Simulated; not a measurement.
{"formula": "AgAl3As2Se2", "space_group": "P-4m2", "property": "elastic stiffness", "method": {"name": "r²SCAN, from the stresses under strains of about 1% with the atoms relaxed, at 0 K", "program": "dft", "known_error": "In our tests of r²SCAN on semiconductors and insulators without moments, the bulk modulus was typically 6% from the measured one (167 crystals), and the shear modulus 4%, mostly too high (57)."}, "notes": ["The constants are the independent ones, in Voigt's notation, with x along a and y in the plane of a and b.", "The first three moduli are a polycrystal's, as Hill's means of Reuss's and Voigt's bounds, and they give the sound speeds and the Debye temperature. The hydrostatic bulk modulus is a single crystal's, in the limit of zero pressure. The minimum conductivity is Cahill's estimate of what vibrations alone would carry in the same solid fully disordered, at high temperature, and isn't the crystal's.", "An elastically stable crystal can still have unstable vibrations.", "The remaining notes are on the crystal's structure and ground state.", "r²SCAN puts Cu's and Ag's filled d levels too high, so such a compound's gap is typically 0.6 to 1.1 eV too narrow, and can close."], "structure": {"cell": {"a": 3.989, "c": 11.963}, "sites": [["Ag", "1a", 0, 0, 0], ["Al", "1d", 0, 0, 0.5], ["Al", "2f", 0.5, 0.5, 0.2622], ["As", "2g", 0, 0.5, 0.3806], ["Se", "2g", 0, 0.5, 0.8536]], "relaxed_in": "r²SCAN", "starting_structure": "a calculated one, made by putting other elements into a structure from the Materials Project or the Crystallography Open Database and relaxing it with the learned potential PET-OMat"}, "values": {"bulk_modulus_GPa": 66.2, "shear_modulus_GPa": 27.2, "young_modulus_GPa": 71.8, "poisson_ratio": 0.32, "elastically_stable": true, "elastic_constants_GPa": {"C11": 118, "C12": 28.4, "C13": 51.8, "C33": 95.3, "C44": 28.2, "C66": 19.0}, "density_g_per_cm3": 4.33, "hydrostatic_bulk_modulus_GPa": 66.2, "bulk_modulus_bounds_GPa": [66.2, 66.2], "shear_modulus_bounds_GPa": [26.1, 28.4], "universal_anisotropy_index": 0.45, "bulk_over_shear_modulus": 2.43, "young_moduli_along_x_y_z_GPa": [89.9, 89.9, 58.7], "linear_compressibilities_along_x_y_z_per_TPa": [5.06, 5.06, 4.99], "longitudinal_sound_speed_km_per_s": 4.86, "transverse_sound_speed_km_per_s": 2.51, "mean_sound_speed_km_per_s": 2.81, "debye_temperature_K": 291, "minimum_lattice_thermal_conductivity_W_per_m_K": 0.66}, "ground_state": {"method": "r²SCAN", "program": "dft", "energy_above_hull_meV_per_atom": 18, "magnetic_order": "none"}, "run_times": {"this_property": ["r²SCAN relaxation in a fixed cell for the elastic constants, 2 runs (8 atoms, 100 k-points, 5 steps): 15 s each on 16 vCPUs (AMD EPYC).", "r²SCAN relaxation in a fixed cell for the elastic constants, 3 runs (8 atoms, 100 k-points): from 11 s (1 step) to 34 s (4 steps) on 4 vCPUs (AMD EPYC), summing to 74 s.", "Together these used 13 vCPU-minutes."]}}